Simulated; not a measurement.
{"formula": "Ca2Rh3Ir", "space_group": "P6_3/mmc", "property": "Mössbauer parameters", "of": {"nucleus": "193Ir"}, "method": {"name": "r²SCAN", "program": "dft", "known_error": "These runs use's own PAW data, which differ from the ground state's."}, "notes": ["Spin–orbit coupling is left out, which can move the gradients at and beside Ir. In our tests it moved some heavy elements' by next to nothing, and Bi's in Bi₂Se₃ by over half."], "caution": "The crystal's structure or ground state is in some doubt; see the notes after the results.", "values": {"sites": {"Ir": {"isomer_shift_mm_per_s": 1.29, "quadrupole_splitting_mm_per_s": -2.02, "Vzz_1e21_V_per_m2": -13.1, "asymmetry": 0, "Vzz_axis": "along c"}}}, "structure": {"cell": {"a": 5.291, "c": 8.682}, "sites": [["Ca", "4f", "1/3", "2/3", 0.068], ["Rh", "6h", 0.831, 0.662, 0.25], ["Ir", "2a", 0, 0, 0]], "relaxed_in": "r²SCAN", "starting_structure": "a guess, made by putting other elements into another crystal's structure, and relaxing or resizing it with learned potentials"}, "ground_state": {"method": "r²SCAN", "program": "dft", "energy_above_hull_meV_per_atom": 0, "magnetic_order": "none"}, "notes_on_the_results": {"notes": ["The parameters are for atoms at rest. Velocities are for the γ ray of 73 keV. The splitting has the sign of eQVzz, for the ground level's tabulated quadrupole moment Q of +751 mb (Stone, IAEA, INDC(NDS)-0833, 2021).", "By Löwdin's projections in the DFT code, Ir's d orbitals hold 7.98 electrons, and dxy + dx²−y² − (dxz + dyz)/2 − dz² is +0.32, with z along the axis of Vzz. These counts move charge from anions to cations, so they compare only between sites with like neighbours, and to about 0.03 electron. A positive imbalance makes Vzz more positive, but uneven p orbitals, which aren't counted, often outweigh it.", "The isomer shift is against Ir metal, from the density at the nucleus by a straight line that is fitted to the measured shifts of 7 sites. So few sites make the known error itself unsure, and five of them are complex ions, which we calculated in salts of our own choice.", "The remaining notes are on the crystal's structure and ground state.", "Learned potentials relaxed some other structures of this formula and put them higher, and DFT didn't calculate them, so one may still be lower."]}, "run_times": {"this_property": ["r²SCAN single point with electric field gradients (12 atoms, 1,152 k-points): 69 s on 4 vCPUs (Intel Xeon).", "r²SCAN single point with electric field gradients on a coarser k-mesh as a check (12 atoms, 600 k-points): 29 s on 4 vCPUs (Intel Xeon).", "r²SCAN single point (12 atoms, 600 k-points): 25 s on 4 vCPUs (AMD EPYC).", "Together these used 8.2 vCPU-minutes."]}}